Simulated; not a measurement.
{"material": "amorphous SiO₂/largely crystalline HfO₂ with an oxide layer of 50% Al and 50% Ce, at 10.9×10¹⁴ cations/cm²", "family": "thinner and thicker dipole layers between amorphous silica and largely crystalline hafnia", "design": {"dopant": "Al", "codopant": "Ce", "share": 50, "cations": 12}, "added_cations_1e14_per_cm2": {"Al": 5.44, "Ce": 5.44}, "method": "Learned potentials made this structure. NEP89 quenched the two films, and PET-MAD relaxed them, and then, with every mass set to 25 u, melted the middle of the stack at 5000 K, held it at 3200 K for 4.5 ps, cooled it to 1400 K in 9 ps and then to 100 K, and relaxed it. r²SCAN at 500 eV (PAW, Γ point, dipole correction) then relaxed it for up to 12 steps, towards 0.12 eV/Å. Atoms tagged 0 stayed where the potentials put them, and those tagged 2 moved as one body. The undoped stacks' and crystalline oxides' values were calculated beforehand in the DFT code, with the same PAW files. A threshold shift is the vacuum step of a blank, which is the same stack with a layer of HfO₂, less this stack's. The blank's layer has as many cations as this one. What HSE06 adds to the blank is taken from a blank with eight. No cell was tested for whether bonds still join the silica to the hafnia.", "check_against_measurements": "At this dose the method failed its check. With La, Al and Y, mean shifts from the blank were 0.37 V off, where predicting no shift gives 0.29, though the three came out in the measured order. From the stack with no layer, which wasn't the check's zero, they were 0.20 V off. The measured values were interpolated or scaled from other doses, and the other elements and quantities are unchecked at this one. Measured with Al alone, in other stacks: +40 mV for each 10¹⁴/cm² (Suarez-Segovia et al., IEEE Electron Device Letters), and +0.12 V for 0.56 nm of its oxide (Zheng et al., IEEE Transactions on Electron Devices, 2022). No measured shift was compared for Ce.", "limits": "There is no silicon channel, gate metal or fixed charge, and the layer was put at the interface by hand. The potentials have no explicit long-range electrostatics. PET-MAD's energies favour large dipoles more than r²SCAN's do, so it probably exaggerates differences between layers. The slab's free faces can set its gap. The melt's height is fixed by an assumed volume for each oxide, which the added thickness mostly repeats.", "note": "This is one small glass. Its step scatters from glass to glass by 0.6 to 1.2 V, depending on the layer, so only the mean of many is a prediction. A state's shares are as the DFT code divides it among the atoms, and another division would give other shares.", "zero_of_the_shifts": "The blank only adds HfO₂ to HfO₂, which should shift nothing, yet its vacuum step lies 0.41 ± 0.05 V from that of the stack with no layer, for an unknown cause. So the zero of these shifts is unsure by about that much, and those from the blank were mostly more negative than the measured ones.", "threshold_shift_of_all_cells_V": {"mean": -0.475, "standard_error": 0.065, "cells": 122, "mean_from_the_stack_with_no_layer": -0.058}, "r2SCAN": {"vacuum_step_hafnia_less_silica_eV": -2.206, "slab_gap_eV": 0.855, "highest_filled_state_shares": {"O": 0.95, "Si": 0.02, "Hf": 0.0, "Ce": 0.01, "Al": 0.02}, "lowest_empty_state_shares": {"O": 0.03, "Si": 0.0, "Hf": 0.0, "Ce": 0.97, "Al": 0.0}, "threshold_shift_V": 1.122, "largest_force_left_eV_per_angstrom": 0.098, "dopants": {"Al": {"effective_coordination_number": 4.4, "oxygen_bond_angstrom": 1.8, "share_of_its_oxygens_on_Si": 0.16, "share_of_its_oxygens_on_Hf": 0.53}, "Ce": {"effective_coordination_number": 5.31, "oxygen_bond_angstrom": 2.255, "share_of_its_oxygens_on_Si": 0.35, "share_of_its_oxygens_on_Hf": 0.48}}, "Si_O_Si_bridges": 41, "oxygens_on_one_Si": 14, "O_O_bonds": 0}, "structure_from_the_learned_potentials": {"cell_angstrom": [10.5, 10.5, 30.0], "elements": "O O O Si O O Si O O Si Si Si O O Si Si O Si O Si O Si Si Si O O Si O Si O O O Si Si O O Si O O Si O O Si O O O O O O O O O O Si O Si Si O O Si O O O O O O O O Si O O O O O O O Hf Hf Hf Hf Hf Hf O Hf O Hf O O O O Hf O Hf O O O Hf O O Hf O O O O O O Hf Hf O O O O Hf Hf O O O O O O O O O O Hf O O O O O Hf Hf Hf Hf O Hf O Hf O O O O O Hf O O O Ce O Al Ce O O Ce O Ce O Al O O Al O Ce Al O O Al O O O Al O O Ce O O O", "tags": "100100001000001110111101111100100010100001000010111100110001100001110101211222212111111212221122221122111111212121212111212221212211222212121221111111111111111111111111111111111", "positions_angstrom": [[4.918, 5.906, 17.673], [1.394, 6.51, 7.329], [8.62, 4.161, 5.072], [0.668, 6.738, 10.927], [8.257, 10.079, 8.611], [5.277, 7.773, 5.543], [3.845, 8.242, 6.111], [9.301, 0.424, 6.51], [5.362, 8.309, 10.008], [4.896, 7.31, 8.822], [1.675, 0.043, 8.697], [8.517, 4.153, 8.2], [9.757, 8.275, 7.243], [2.667, 0.768, 7.66], [8.464, 0.057, 10.176], [7.584, 2.985, 10.582], [4.057, 1.498, 12.136], [6.628, 7.547, 6.397], [4.217, 6.046, 9.569], [4.147, 1.661, 13.736], [3.859, 2.112, 9.629], [9.067, 1.548, 16.16], [4.367, 3.67, 6.114], [6.426, 8.595, 11.233], [9.83, 9.82, 10.63], [9.937, 6.068, 11.735], [8.63, 6.813, 12.43], [1.187, 8.17, 11.513], [2.022, 5.938, 5.946], [6.277, 7.185, 7.964], [7.166, 10.01, 10.935], [3.202, 4.806, 5.98], [3.911, 0.792, 6.65], [8.727, 9.536, 7.161], [6.427, 2.497, 9.543], [3.847, 7.892, 7.715], [0.8, 9.727, 11.317], [3.892, 2.138, 5.692], [4.679, 3.568, 7.704], [0.535, 7.675, 8.049], [0.061, 2.708, 6.24], [7.065, 3.402, 12.03], [7.195, 4.681, 5.742], [7.486, 8.92, 6.329], [1.434, 8.998, 8.293], [0.747, 5.16, 5.23], [9.378, 7.963, 13.307], [3.81, 9.864, 5.869], [0.087, 7.012, 9.438], [8.587, 1.646, 10.68], [5.761, 8.185, 16.718], [3.997, 4.077, 11.29], [7.202, 4.192, 7.28], [10.064, 4.243, 5.891], [7.792, 5.776, 13.342], [3.582, 5.63, 11.028], [5.148, 2.332, 8.632], [7.341, 6.294, 5.681], [0.371, 0.977, 8.496], [3.401, 2.562, 11.103], [1.887, 10.46, 10.311], [2.702, 7.331, 5.357], [9.688, 4.899, 7.342], [8.979, 2.593, 8.316], [5.714, 4.137, 5.264], [4.226, 6.378, 12.295], [1.963, 5.763, 10.927], [8.215, 4.335, 9.791], [9.943, 1.676, 7.364], [7.614, 7.449, 11.309], [5.21, 1.019, 7.645], [1.814, 2.626, 11.49], [10.07, 0.903, 24.928], [10.111, 9.731, 21.199], [0.838, 7.144, 18.975], [1.321, 3.296, 22.912], [3.074, 4.713, 23.394], [1.321, 2.05, 24.5], [8.327, 7.295, 24.504], [9.954, 5.72, 19.741], [6.573, 4.714, 23.393], [8.278, 3.062, 20.77], [5.279, 0.714, 14.377], [8.512, 8.411, 20.893], [4.412, 2.413, 16.735], [5.74, 1.059, 16.247], [6.59, 1.834, 21.144], [8.332, 8.544, 22.921], [6.005, 4.599, 15.901], [1.323, 5.824, 23.113], [10.074, 9.959, 23.406], [1.324, 8.545, 22.92], [1.443, 3.16, 20.721], [8.114, 6.776, 19.898], [10.077, 8.592, 24.883], [3.072, 8.593, 24.876], [8.322, 2.048, 24.498], [3.071, 3.346, 24.869], [1.134, 4.553, 19.278], [3.094, 0.483, 19.589], [10.072, 3.344, 24.874], [4.822, 0.575, 23.11], [3.059, 1.89, 21.04], [6.598, 4.406, 21.189], [9.194, 0.113, 16.986], [1.401, 9.64, 19.004], [6.615, 0.36, 19.619], [4.628, 8.258, 20.878], [4.824, 5.828, 23.105], [4.408, 3.23, 14.044], [6.57, 3.345, 24.864], [5.4, 6.702, 20.089], [3.07, 9.962, 23.403], [4.91, 3.028, 20.755], [3.077, 6.151, 24.922], [10.048, 4.464, 21.313], [8.324, 0.571, 23.114], [8.44, 4.371, 19.208], [3.182, 4.408, 21.091], [2.86, 7.753, 17.568], [3.072, 0.905, 24.925], [6.547, 9.42, 21.186], [1.32, 0.573, 23.115], [4.82, 3.301, 22.91], [6.572, 9.962, 23.402], [4.527, 9.336, 19.179], [6.574, 6.151, 24.921], [2.72, 1.152, 14.498], [8.328, 3.296, 22.912], [8.325, 5.824, 23.11], [7.821, 8.653, 17.201], [6.668, 5.552, 19.042], [4.821, 2.051, 24.494], [4.825, 7.297, 24.5], [10.073, 6.149, 24.926], [10.074, 4.711, 23.398], [5.285, 3.921, 18.937], [1.324, 7.296, 24.505], [4.866, 1.384, 19.361], [6.575, 8.593, 24.874], [8.127, 1.642, 19.228], [4.823, 8.55, 22.918], [6.57, 0.904, 24.923], [1.23, 8.39, 20.73], [3.313, 8.649, 14.229], [7.532, 2.001, 16.086], [2.888, 7.214, 20.765], [3.005, 5.863, 18.938], [9.677, 1.199, 14.675], [1.128, 8.399, 17.534], [1.947, 2.683, 16.446], [5.65, 8.717, 12.598], [10.178, 7.166, 21.208], [10.088, 0.736, 18.94], [0.7, 10.488, 12.747], [0.489, 2.161, 13.063], [10.192, 2.042, 20.69], [4.322, 8.774, 17.454], [3.902, 10.288, 16.667], [10.202, 2.362, 17.04], [4.538, 7.734, 13.463], [1.082, 3.343, 14.649], [9.928, 9.258, 14.84], [4.783, 4.103, 17.114], [9.914, 8.132, 16.932], [8.307, 9.458, 19.2], [5.942, 6.442, 16.259], [5.383, 6.634, 14.578], [6.544, 10.376, 17.655], [7.431, 6.557, 17.383], [2.877, 9.95, 15.219], [1.74, 1.841, 18.852], [7.932, 9.104, 15.316], [5.969, 4.685, 13.561], [1.358, 9.552, 16.067], [2.971, 9.731, 21.246], [2.94, 4.417, 17.165]]}, "structure_after_r2SCAN": {"cell_angstrom": [10.5, 10.5, 30.0], "elements": "O O O Si O O Si O O Si Si Si O O Si Si O Si O Si O Si Si Si O O Si O Si O O O Si Si O O Si O O Si O O Si O O O O O O O O O O Si O Si Si O O Si O O O O O O O O Si O O O O O O O Hf Hf Hf Hf Hf Hf O Hf O Hf O O O O Hf O Hf O O O Hf O O Hf O O O O O O Hf Hf O O O O Hf Hf O O O O O O O O O O Hf O O O O O Hf Hf Hf Hf O Hf O Hf O O O O O Hf O O O Ce O Al Ce O O Ce O Ce O Al O O Al O Ce Al O O Al O O O Al O O Ce O O O", "tags": "100100001000001110111101111100100010100001000010111100110001100001110101211222212111111212221122221122111111212121212111212221212211222212121221111111111111111111111111111111111", "positions_angstrom": [[5.005, 6.062, 17.588], [1.394, 6.51, 7.329], [8.62, 4.161, 5.072], [0.647, 6.767, 10.919], [8.257, 10.079, 8.611], [5.277, 7.773, 5.543], [3.845, 8.242, 6.111], [9.301, 0.424, 6.51], [5.34, 8.329, 10.002], [4.896, 7.31, 8.822], [1.675, 0.043, 8.697], [8.517, 4.153, 8.2], [9.757, 8.275, 7.243], [2.667, 0.768, 7.66], [8.461, 0.083, 10.165], [7.565, 3.007, 10.572], [3.957, 1.591, 12.131], [6.628, 7.547, 6.397], [4.213, 6.052, 9.565], [4.133, 1.809, 13.71], [3.857, 2.124, 9.618], [9.134, 1.698, 16.038], [4.367, 3.67, 6.114], [6.406, 8.623, 11.215], [9.84, 9.882, 10.649], [9.919, 6.109, 11.738], [8.608, 6.853, 12.418], [1.176, 8.192, 11.508], [2.022, 5.938, 5.946], [6.277, 7.185, 7.964], [7.177, 10.02, 10.93], [3.202, 4.806, 5.98], [3.911, 0.792, 6.65], [8.727, 9.536, 7.161], [6.433, 2.493, 9.529], [3.847, 7.892, 7.715], [0.813, 9.752, 11.303], [3.892, 2.138, 5.692], [4.679, 3.568, 7.704], [0.535, 7.675, 8.049], [0.061, 2.708, 6.24], [6.993, 3.456, 11.996], [7.195, 4.681, 5.742], [7.486, 8.92, 6.329], [1.434, 8.998, 8.293], [0.747, 5.16, 5.23], [9.338, 8.057, 13.237], [3.81, 9.864, 5.869], [0.065, 7.025, 9.438], [8.566, 1.671, 10.691], [5.851, 8.327, 16.644], [3.972, 4.123, 11.282], [7.202, 4.192, 7.28], [10.064, 4.243, 5.891], [7.829, 5.81, 13.371], [3.553, 5.672, 11.011], [5.148, 2.332, 8.632], [7.341, 6.294, 5.681], [0.371, 0.977, 8.496], [3.361, 2.63, 11.045], [1.906, 10.471, 10.31], [2.702, 7.331, 5.357], [9.688, 4.899, 7.342], [8.979, 2.593, 8.316], [5.714, 4.137, 5.264], [4.19, 6.437, 12.272], [1.938, 5.792, 10.92], [8.214, 4.346, 9.792], [9.943, 1.676, 7.364], [7.557, 7.436, 11.303], [5.21, 1.019, 7.645], [1.752, 2.71, 11.328], [10.182, 1.1, 24.807], [10.217, 9.92, 21.078], [0.942, 7.328, 18.876], [1.432, 3.493, 22.791], [3.185, 4.911, 23.272], [1.432, 2.248, 24.379], [8.438, 7.493, 24.382], [10.054, 5.914, 19.624], [6.684, 4.912, 23.272], [8.396, 3.257, 20.65], [5.326, 0.897, 14.281], [8.621, 8.602, 20.776], [4.516, 2.539, 16.705], [5.824, 1.201, 16.147], [6.714, 2.028, 21.05], [8.444, 8.742, 22.799], [6.072, 4.728, 15.814], [1.434, 6.021, 22.992], [10.185, 10.157, 23.285], [1.436, 8.742, 22.799], [1.55, 3.349, 20.6], [8.235, 6.992, 19.734], [10.188, 8.789, 24.761], [3.184, 8.791, 24.755], [8.434, 2.246, 24.377], [3.182, 3.543, 24.747], [1.233, 4.738, 19.149], [3.2, 0.667, 19.464], [10.183, 3.542, 24.752], [4.933, 0.772, 22.988], [3.148, 2.076, 20.917], [6.718, 4.602, 21.071], [9.248, 0.282, 16.882], [1.496, 9.819, 18.906], [6.756, 0.562, 19.517], [4.736, 8.449, 20.76], [4.936, 6.025, 22.984], [4.287, 3.373, 14.058], [6.681, 3.542, 24.743], [5.542, 6.913, 19.987], [3.182, 10.159, 23.281], [5.023, 3.199, 20.649], [3.189, 6.348, 24.8], [10.154, 4.656, 21.191], [8.436, 0.769, 22.993], [8.553, 4.564, 19.094], [3.287, 4.603, 20.951], [2.939, 7.916, 17.449], [3.183, 1.102, 24.803], [6.659, 9.615, 21.071], [1.431, 0.77, 22.994], [4.931, 3.499, 22.788], [6.683, 10.16, 23.28], [4.586, 9.494, 19.059], [6.685, 6.349, 24.799], [2.729, 1.256, 14.477], [8.439, 3.493, 22.791], [8.436, 6.022, 22.988], [7.902, 8.807, 17.128], [6.773, 5.734, 18.929], [4.932, 2.248, 24.373], [4.937, 7.495, 24.378], [10.184, 6.347, 24.804], [10.185, 4.908, 23.276], [5.404, 4.08, 18.844], [1.435, 7.494, 24.383], [4.983, 1.542, 19.293], [6.686, 8.791, 24.752], [8.241, 1.85, 19.113], [4.935, 8.747, 22.796], [6.681, 1.102, 24.801], [1.338, 8.576, 20.629], [3.289, 8.764, 14.181], [7.602, 2.162, 15.954], [3.0, 7.407, 20.63], [3.084, 6.042, 18.823], [9.72, 1.322, 14.549], [1.205, 8.575, 17.453], [2.06, 2.848, 16.31], [5.629, 8.785, 12.576], [10.28, 7.35, 21.1], [10.202, 0.919, 18.8], [0.761, 10.516, 12.742], [0.544, 2.214, 12.972], [10.314, 2.232, 20.558], [4.409, 8.922, 17.352], [3.982, 10.431, 16.565], [10.295, 2.506, 16.885], [4.496, 7.816, 13.416], [1.153, 3.453, 14.53], [9.983, 9.359, 14.726], [4.872, 4.244, 17.036], [9.98, 8.288, 16.872], [8.425, 9.669, 19.099], [6.022, 6.581, 16.152], [5.355, 6.749, 14.529], [6.618, 10.539, 17.572], [7.525, 6.687, 17.244], [2.897, 10.068, 15.176], [1.846, 2.015, 18.705], [7.989, 9.276, 15.255], [5.931, 4.795, 13.488], [1.394, 9.751, 16.042], [3.077, 9.928, 21.135], [3.037, 4.564, 17.046]]}, "run_times": ["melt and quench of 2 cells with the learned potential PET-MAD, 64 runs (177 atoms): 2,208 to 4,843 s each on 4 vCPUs (AMD EPYC, Intel Xeon).", "r²SCAN relaxation, 127 runs (177 atoms): 506 to 12,526 s each on 16 vCPUs (AMD EPYC, Intel Xeon).", "HSE06 single point, 4 runs (177 atoms): 598 to 713 s each on 16 vCPUs (AMD EPYC).", "r²SCAN relaxation, with no result as it passed its time limit: 21,604 s on 16 vCPUs (AMD EPYC)."]}